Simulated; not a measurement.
{"formula": "Ti2IrZn", "space_group": "Cmcm", "property": "electric field gradients and quadrupole couplings", "method": {"name": "r²SCAN", "program": "dft", "known_error": "These runs use the DFT code's usual PAW data, as the ground state did."}, "notes": ["The gradients are for atoms at rest. Vzz is the tensor's principal value of largest size. A coupling is the size of eQVzz/h, for the isotope's tabulated quadrupole moment Q (Stone, IAEA, INDC(NDS)-0833, 2021).", "Spin–orbit coupling is left out, which can move the gradients at and beside Ir. In our tests it moved some heavy elements' by next to nothing, and Bi's in Bi₂Se₃ by over half.", "The gradients are those of the magnetic state, whose order, uneven filling of the orbitals or slight distortion can give a site a gradient or an asymmetry that the structure's symmetry forbids. Where it makes a site's atoms differ, the largest is given. An NQR line leaves out the hyperfine field of that order, which would split it."], "caution": "Some of these results are doubtful; see the notes after them.", "values": {"sites": {"Ti": {"Vzz_1e21_V_per_m2": 2.69, "asymmetry": 0.84, "isotope": "49Ti", "quadrupole_coupling_size_MHz": 16.1, "highest_NQR_line_MHz": 3.19}, "Ir": {"Vzz_1e21_V_per_m2": -6.74, "asymmetry": 0.33, "Vzz_axis": "along a", "isotope": "191Ir", "quadrupole_coupling_size_MHz": 133, "highest_NQR_line_MHz": 67.7}, "Zn": {"Vzz_1e21_V_per_m2": 2.37, "asymmetry": 0.09, "isotope": "67Zn", "quadrupole_coupling_size_MHz": 7.0, "highest_NQR_line_MHz": 2.1}}}, "structure": {"cell": {"a": 6.444, "b": 8.634, "c": 4.297}, "sites": [["Ti", "8g", 0.2534, 0.1189, 0.25], ["Ir", "4c", 0, 0.8705, 0.25], ["Zn", "4c", 0, 0.363, 0.25]], "relaxed_in": "r²SCAN", "starting_structure": "a calculated one from the Alexandria database"}, "ground_state": {"method": "r²SCAN", "program": "dft", "energy_above_hull_meV_per_atom": 49, "magnetic_order": "antiferromagnetic", "kind_of_order_is_decided_in_this_method": false}, "notes_on_the_results": {"notes": ["By Löwdin's projections in the DFT code, Ir's d orbitals hold 8.01 electrons, and dxy + dx²−y² − (dxz + dyz)/2 − dz² is −0.03, with z along the axis of Vzz. These counts move charge from anions to cations, so they compare only between sites with like neighbours, and to about 0.03 electron. A positive imbalance makes Vzz more positive, but uneven p orbitals, which aren't counted, often outweigh it.", "The gradient at Ir is less sure than the known error says.", "At Ti and Zn, a coarser mesh of k-points may change the gradient by up to a quarter, or by 0.04 × 10²¹ V/m² where it is small.", "Where the asymmetry is near 1, Vzz's sign and axis say little.", "The remaining notes are on the crystal's structure and ground state.", "The magnetic order is undecided, since the lowest states are too close to rank with confidence. DFT often gives a metal weak moments that the real one lacks, so this one's may not be real."]}, "run_times": {"this_property": ["r²SCAN single point with electric field gradients (16 atoms, 770 k-points, spin-polarised): 2.5 min on 16 vCPUs (Intel Xeon).", "r²SCAN single point with electric field gradients on a coarser k-mesh as a check (16 atoms, 360 k-points, spin-polarised): 3.5 min on 16 vCPUs (Intel Xeon).", "r²SCAN single point (16 atoms, 360 k-points, spin-polarised): 32 s on 16 vCPUs (AMD EPYC).", "Together these used 1.7 vCPU-hours."]}}